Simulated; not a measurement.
{"formula": "Ba3Ir2O9", "space_group": "R-3c", "property": "relaxed structure and formation energy", "method": {"name": "r²SCAN", "program": "dft", "known_error": "On oxides and halides in our tests, it missed measured formation enthalpies by 0.07 eV per atom and volumes by 1% on average. Its competing phases and elements may have used any of our builds. Put on one zero, their energies agreed within 0.13 meV per atom in nine of ten, but about one magnetic run in fifty ended in another state."}, "notes": ["A learned potential took the relaxation's first steps, and DFT finished it. No distortion of lower symmetry was looked for, except any that an order of spins or orbitals brings, so the crystal may be unstable against one.", "The values with spin–orbit coupling rest on a further run, with no atom moved and the spins started along c. All the others leave it out.", "The hull is built from a list of measured and predicted phases of these elements, in the same method. Most of those were relaxed by a learned potential and then loosely by DFT, which in a few left the potential's cell as it was.", "In our tests the cohesive energies of 22 transition metals missed by 0.4 eV per atom on average, and a compound carries its elements' errors in proportion.", "A label such as O1 counts that element's sites, in the structure's order.", "The formation energy is relative to bcc Ba, fcc Ir and O₂ molecules.", "Our list of phases has no other structure of this formula, so none was compared.", "With spin–orbit coupling a gap in r²SCAN is usually too narrow, so it needn't be nearer the real one than the gap without.", "The magnetic orders were compared without spin–orbit coupling, which is strong on Ir, and can change which is lowest.", "r²SCAN can choose the wrong magnetic order, or give one to a crystal that really has none."], "caution": "Some of these results are doubtful; see the notes after them.", "values": {"formation_energy_eV_per_atom": -1.912, "energy_above_hull_meV_per_atom": 0, "cohesive_energy_eV_per_atom": 5.19, "band_gap_eV": 1.14, "gap_is_direct": true, "least_direct_gap_eV": 1.14, "density_g_per_cm3": 7.65, "volume_Å3_per_atom": 14.58, "magnetic_order": "antiferromagnetic", "kind_of_order_is_decided_in_this_method": true, "net_moment_μB_per_formula_unit": 0.0, "formation_energy_with_spin_orbit_eV_per_atom": -1.921, "band_gap_with_spin_orbit_eV": 0.93, "dimensions_of_bonding": 3, "is_polar": false, "nearest_neighbours_Å": {"Ir–O": 1.86, "Ba–O": 2.87}, "neighbours": {"Ba": "12 O at 2.87 to 2.98 Å [BaO₁₂ anticuboctahedron]", "Ir": "6 O (3 at 1.86 and 3 at 2.05 Å) [IrO₆ octahedron, uneven bonds, angles 78 to 99°]", "O1": "2 Ir at 2.05 Å (87° apart) and 4 Ba (2 at 2.93 and 2 at 2.98 Å)", "O2": "1 Ir at 1.86 Å and 4 Ba (1 at 2.87, 2 at 2.89 and 1 at 2.93 Å)"}, "shortest_distances_of_other_pairs_Å": {"Ir–Ir": 2.81, "Ba–Ir": 3.46}, "lowest_mixture_of_other_formulas": [{"formula": "Ba2IrO5", "space_group": "Pnma", "share_of_atoms": 0.714, "formation_energy_eV_per_atom": -2.066, "structure_is_from": "Alexandria"}, {"formula": "Ba4Ir6O19", "space_group": "I23", "share_of_atoms": 0.259, "formation_energy_eV_per_atom": -1.574, "structure_is_by_analogy": true}, {"formula": "O2", "space_group": "C2/m", "share_of_atoms": 0.027, "formation_energy_eV_per_atom": -0.028, "structure_is_from": "the Materials Project"}], "energy_above_that_mixture_meV_per_atom": -27}, "structure": {"cell": {"a": 10.042, "c": 14.025}, "sites": [["Ba", "18e", 0.3361, 0, 0.25], ["Ir", "12c", 0, 0, 0.1498], ["O", "18e", 0.852, 0, 0.25], ["O", "36f", 0.0013, 0.1635, 0.4127]], "relaxed_in": "r²SCAN", "before_relaxation": {"source": "a calculated one from the Alexandria database", "space_group": "R-3c", "cell": {"a": 10.179, "c": 14.328}, "sites": [["Ba", "18e", 0.3362, 0, 0.25], ["Ir", "12c", 0, 0, 0.1519], ["O", "18e", 0.8502, 0, 0.25], ["O", "36f", 0.0013, 0.1642, 0.4101]]}}, "notes_on_the_results": {"notes": ["Through its 12 O, Ba shares faces with 8 Ba and 4 Ir, and corners with 6 Ba and 4 Ir. Through its 6 O, Ir shares faces with 6 Ba and 1 Ir, and corners with 6 Ba.", "The relaxed crystal is itself among the listed phases, one from Alexandria.", "The band gap is direct, at the zone-boundary point k = (0, 0.5, 1). Here k is in the reciprocal axes of the conventional cell.", "Without a U, the gap in r²SCAN of a compound with moments on an open d shell can be several times too narrow."]}, "run_times": {"relaxation_and_ground_state": ["The learned potential PET-MAD, first guess at the structure, which DFT may not use (28 atoms): 12 s on 4 vCPUs (Intel Xeon).", "r²SCAN single point, 2 runs (28 atoms): 10 s (50 k-points, light settings) and 22 s (3×3×3 k-mesh, spin-polarised) on 4 vCPUs (AMD EPYC).", "r²SCAN single point, 14 runs (spin-polarised): from 8 s (28 atoms, 50 k-points, light settings) to 27 s (56 atoms, 32 k-points, light settings) on 16 vCPUs (AMD EPYC), summing to 4.0 min.", "r²SCAN relaxation, 2 runs (28 atoms, spin-polarised, 6 steps): 17 s (50 k-points) and 19 s (3×3×3 k-mesh) on 16 vCPUs (AMD EPYC).", "r²SCAN single point with band energies, 3 runs (28 atoms, spin-polarised): from 16 s (3×3×3 k-mesh, bands at 9 k-points) to 39 s (108 k-points, bands at 29 k-points) on 16 vCPUs (AMD EPYC), summing to 75 s.", "r²SCAN+SOC single point with band energies, 2 runs (28 atoms, 3×3×3 k-mesh): 2.3 min (bands at 9 k-points) and 29 min (with a search for the band edges over many further k-points) on 16 vCPUs (AMD EPYC).", "Together these used 10 vCPU-hours."]}}